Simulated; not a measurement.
{"formula": "AgGaP2Se6", "space_group": "P-31c", "property": "Bader charges", "method": {"name": "r²SCAN+rVV10, with Bader's analysis of the density", "program": "our DFT code", "known_error": "In our tests on over 100 crystals, our DFT code's and VASP's mean charges of an element differed by 0.01 e in the median, and by about 0.3 e at most, in perchlorates, where our DFT code's match a calculation with all the electrons."}, "notes": ["A Bader charge is not an oxidation state: in a salt it's usually smaller, and in an alloy it also counts how the atoms share the space.", "Our own script averages the atoms' charges, and gives any maximum of the density on a bond between two like atoms of a non-metal or metalloid to those atoms.", "The remaining notes are on the crystal's structure and ground state.", "A real form can lie above another if it is made at high pressure or temperature. DFT can also misrank two forms, as r²SCAN puts rutile above anatase, and hcp Co above bcc.", "r²SCAN+rVV10 puts Cu's and Ag's filled d levels too high, so such a compound's gap is typically 0.6 to 1.1 eV too narrow, and can close."], "caution": "The crystal's structure or ground state is in some doubt; see the notes after the results.", "structure": {"cell": {"a": 6.372, "c": 13.404}, "sites": [["Ag", "2c", "1/3", "2/3", 0.25], ["Ga", "2a", 0, 0, 0.25], ["P", "4f", "1/3", "2/3", 0.6665], ["Se", "12i", 0.0171, 0.32, 0.6222]], "relaxed_in": "r²SCAN+rVV10", "starting_structure": "a measured one from the Crystallography Open Database"}, "values": {"mean_charges_e": {"Ag": 0.38, "Ga": 1.1, "P": 0.39, "Se": -0.38}, "mean_basin_volumes_Å3": {"Ag": 19.3, "Ga": 12.6, "P": 15.2, "Se": 28.9}}, "ground_state": {"method": "r²SCAN+rVV10", "program": "our DFT code", "energy_above_hull_meV_per_atom": 6, "magnetic_order": "none"}, "notes_on_the_results": {"notes": ["The remaining notes are on the crystal's structure and ground state.", "The crystal lies 6 meV per atom above another structure of this formula, a measured one (COD 1509346) in space group Pbca."]}, "run_times": {"this_property": ["Our DFT code, r²SCAN+rVV10 single point with Bader charges (20 atoms, 108 k-points): 18 s on 16 vCPUs (AMD EPYC)."]}}